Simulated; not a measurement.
{"formula": "Cu2SiSe2S", "space_group": "Cmc2_1", "property": "second-order optical susceptibility", "method": {"name": "r²SCAN perturbation theory to third order, for the electrons at low frequency with the ions held", "program": "The DFT code, with our own scripts for the figures over directions", "known_error": "In our tests on CdTe, ZnGeP₂, GaAs and ZnO, whose gaps in r²SCAN are under 1.5 eV, the largest entries were 1.2, 1.2, 1.35 and 3.2 times those measured with infrared light (ZnO's by Zu et al., arXiv:2304.14532), and a smaller entry was far rougher."}, "notes": ["The response has local fields but no excitons, and keeps r²SCAN's own gap, which is about 1.2 eV on its k-mesh, though a mesh can miss the band edges.", "d is half of χ⁽²⁾, in Voigt's notation with x, y and z along a, b and c. Symmetry, and Kleinman's at low frequency, gives the entries that aren't listed, and all change sign in the inverted crystal.", "A powder's d is Kurtz and Perry's root mean square over orientations, which ignores phase matching. The largest d is a size, without its sign.", "Copper's filled 3d levels lie too high in r²SCAN, which often makes the gap far too narrow, so the electrons' response may be several times too large.", "The remaining notes are on the crystal's structure and ground state.", "r²SCAN puts Cu's and Ag's filled d levels too high, so such a compound's gap is typically 0.6 to 1.1 eV too narrow, and can close."], "caution": "The crystal's structure or ground state is in some doubt; see the notes after the results.", "values": {"powder_d_pm_per_V": 24.5, "largest_d_with_pump_and_harmonic_polarised_alike_pm_per_V": 30.9, "light_polarised_for_that_d": "at θ = 59° from z and φ = 0° from x", "d_pm_per_V": {"d31": -29.7, "d32": -21.9, "d33": 21.0}, "refractive_indices_for_light_polarised": {"along a": 3.003, "along b": 2.895, "along c": 3.097}, "miller_ratio_pm_per_V": 0.048}, "structure": {"cell": {"a": 11.426, "b": 6.575, "c": 6.225}, "sites": [["Cu", "8b", 0.1508, 0.1731, 0], ["Si", "4a", 0, 0.3394, 0.4855], ["Se", "8b", 0.1636, 0.1768, 0.3826], ["S", "4a", 0, 0.3485, 0.8521]], "relaxed_in": "r²SCAN", "starting_structure": "a calculated one, made by putting other elements into a structure from the Materials Project or the Crystallography Open Database and relaxing it with the learned potential PET-OMat"}, "ground_state": {"method": "r²SCAN", "program": "dft", "energy_above_hull_meV_per_atom": 32, "magnetic_order": "none"}, "notes_on_the_results": {"notes": ["Miller's ratio is the powder's d over the cube of the mean linear susceptibility. The run bounds its own numerical error at 0.39 pm/V in an entry of d.", "The remaining notes are on the crystal's structure and ground state.", "Another structure of this formula, one from our own calculations in space group Cc, lies 22 meV per atom below the crystal."]}, "run_times": {"this_property": ["r²SCAN DFPT Raman tensors and χ⁽²⁾ with their ground state (12 atoms, 4×4×4 k-mesh, 576-point k-mesh for the density and further k-points of its own for the field's response): 9.5 min on 16 vCPUs (AMD EPYC)."]}}